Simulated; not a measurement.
{"formula": "K2Pb2Ge2O7", "space_group": "P-3", "property": "lattice thermal conductivity", "of": {"temperature_K": 600}, "method": {"name": "the phonons' Boltzmann equation with three-phonon, four-phonon and isotope scattering, and wave-like tunnelling between branches, on forces from r²SCAN", "program": "The DFT code, phono3py 4.13 and FourPhonon 1.3, with our own scripts for the force constants", "known_error": "In our tests near 300 K, some in PBEsol, crystals that were too anharmonic for this method or had imaginary modes came out at 0.3 to 4 times the measured value."}, "notes": ["The crystal is taken as perfectly ordered, and any mixing of its elements on one kind of site, as in a solid solution, would usually lower the conductivity, and greatly if their masses differ widely.", "An element's sites are numbered in the order in which the structure lists them.", "Wavevectors q are in the reciprocal axes of the conventional cell.", "The vibrations are calculated without spin–orbit coupling, which can shift them with such heavy atoms.", "The remaining notes are on the crystal's structure and ground state.", "The gap in r²SCAN is typically 20 to 30% too narrow, by our tests."], "caution": "Some of these results are doubtful; see the notes after them.", "structure": {"cell": {"a": 5.786, "c": 7.911}, "sites": [["K", "2d", "1/3", "2/3", 0.4241], ["Pb", "2d", "1/3", "2/3", 0.8816], ["Ge", "2c", 0, 0, 0.2255], ["O", "1a", 0, 0, 0], ["O", "6g", 0.1156, 0.3274, 0.708]], "relaxed_in": "r²SCAN", "starting_structure": "a calculated one from the Materials Project"}, "values": {"conductivity_W_per_m_K": null}, "ground_state": {"method": "r²SCAN", "program": "dft", "energy_above_hull_meV_per_atom": 0, "magnetic_order": "none"}, "notes_on_the_results": {"notes": ["The conductivity isn't settled, since at 600 K the calculated widths of its phonons are on average 56.4% of their frequencies, counting none as over 100%, and we trust this perturbation theory only up to 8%. Without four-phonon scattering, whose calculated rates are unsure once they are so high, the mean width would be 19.3%. The fitted force constants give no imaginary phonon.", "The solution itself came to 0.64 W/(m K), as a mean over directions. That and the figures below may be far off, and count as no values. In our tests, crystals that were too anharmonic mostly came out at 0.4 to 0.9 times their measured conductivities, but CuI at 4 times. The force constants were fitted to the forces in 108 randomly displaced supercells, with Born charges found by perturbation theory with r²SCAN.", "By direction, the solution came to 0.66 W/(m K) in the plane of a and b, and 0.60 along c.", "The heat capacity is 2.19 MJ/(m³ K). In displacements as large as classical thermal motion's, the cubic forces are 25% of the harmonic ones. The strongest bonds set that figure, which says little of a loosely held atom. Over all the modes, most of which carry little heat, the phonons' widths are on average 56.4% of their frequencies, and would be 19.3% without four-phonon scattering. Four-phonon collisions make 45% of the scattering of those that carry the heat.", "Half of the heat is carried by phonons below 277 cm⁻¹, and nine tenths below 485, in a spectrum that reaches 902 and whose widest gap runs from 512 to 720. Half is carried by free paths of over 0.32 nm, in modes that hold 1.5% of the heat capacity. Half is carried by phonons that are faster than 2.0 km/s, and half by those that live longer than 0.13 ps. These medians follow whichever modes still carry the heat, so more scattering can raise them.", "By frequency, in steps of 100 cm⁻¹ from zero, the shares of the heat are 41, 8, 1, 5, 38 and 1%, with 4% above 600. By branch, counted from the lowest at each wavevector, the first 6 carry 6, 21, 6, 3, 1 and 1%, and the other 33 together 62%.", "These are the 8 modes with the largest shares of the heat on this mesh of 567 wavevectors, each with its number of equivalent wavevectors, its frequency, speed and lifetime, and their joint share: branch 2 at q = (1/9, 0, 0), ×6, 16 cm⁻¹, 2.0 km/s, 6.0 ps, 12.4%; branch 1 at q = (1/9, 0, 0), ×6, 13 cm⁻¹, 1.8 km/s, 2.1 ps, 3.3%; branch 2 at q = (0, 1/9, 1/7), ×6, 20 cm⁻¹, 2.2 km/s, 1.4 ps, 2.8%; branch 2 at q = (1/9, 0, 1/7), ×6, 21 cm⁻¹, 2.1 km/s, 1.1 ps, 2.1%; branch 3 at q = (1/9, 0, 0), ×6, 31 cm⁻¹, 3.9 km/s, 0.26 ps, 2.0%; branch 3 at q = (0, 0, 1/7), ×2, 20 cm⁻¹, 3.2 km/s, 1.1 ps, 1.6%; branch 31 at q = (1/9, 0, 1/7), ×6, 463 cm⁻¹, 6.8 km/s, 0.12 ps, 1.5%; branch 31 at q = (0, 1/9, 1/7), ×6, 463 cm⁻¹, 6.9 km/s, 0.12 ps, 1.5%. The modes nearest Γ also stand for the longer waves that the mesh misses, so their shares, and those of the lowest frequencies, depend on the mesh. The four-phonon rates are sampled at random, so the lifetime and share of a mode that is scattered mostly that way can be far off.", "It would be 36% higher without four-phonon scattering, the same with one isotope of each element, and the same by relaxation times. Tunnelling between modes gives 89% of it, or 0.57 W/(m K), which is left out of the shares of the heat above. In grains of 100 nm, whose walls scatter every phonon, it is 0.64 W/(m K), or 100% as much. That includes 0.57 W/(m K) of tunnelling, which was calculated again with the walls' scattering added to the modes' widths. Of the heat in those grains, tunnelling aside, half is carried below 307 cm⁻¹ and nine tenths below 485, and the lowest three branches carry 32%. With tunnelling, the conductivity within such a grain is 0.66 W/(m K) along a, 0.66 along b and 0.60 along c. Tunnelling isn't calculated again for the mean values without four-phonon scattering and with one isotope of each element, but is held at 0.57 W/(m K).", "By the fitted force constants, the lowest optical mode at Γ is 45 cm⁻¹, moving the atoms mostly perpendicular to c, with 79% of its kinetic energy on Pb and 10% on O (10% on O2); and the lowest mode of the waves that double the cell, at L, is 7 cm⁻¹, with 47% of its kinetic energy on Pb and 38% on O (19% on O1 and 19% on O2). Under 40 cm⁻¹ the fit can be off by tens of cm⁻¹, and can hide a weak instability. A mode can be low because its atoms are heavy, so these shares needn't show which atom is held most loosely.", "At 600 K its phonons are strongly damped. Heat then also shifts their frequencies, which is left out, and can change the value by a third or more. The widths and the four-phonon share may be too high, and the conductivity too low, since the crystal has stiff bonds, with phonons up to 902 cm⁻¹, and where such bonds swing, as in a molecular ion, this method can overstate four-phonon scattering.", "In its harmonic spectrum, by frozen waves, a mode at Γ or on the zone's boundary is too soft, beside the calculation's noise, to be sure of its frequency or that it's real."]}, "run_times": {"this_property": ["Drawing of randomly displaced supercells: 2 s on 4 vCPUs (Intel Xeon).", "r²SCAN single point, 38 runs: from 11 s to 50 s (both of those: 39 atoms, 2×2×2 k-mesh) on 4 vCPUs, summing to 14 min.", "r²SCAN single point, 74 runs: from 7 s (52 atoms, 6 k-points) to 31 s (52 atoms, 2×2×2 k-mesh) on 16 vCPUs, summing to 15 min.", "r²SCAN DFPT permittivity and Born charges with their ground state (13 atoms, 48 k-points, further k-points of its own for the field's response): 53 s on 4 vCPUs (Intel Xeon Platinum 8488C).", "phono3py and FourPhonon, phonon Boltzmann transport with three-phonon scattering and randomly sampled four-phonon processes, after a fit of force constants to given forces (13 atoms, 567 three-phonon q-points): 2.8 min on 16 vCPUs (AMD EPYC).", "Together these used 5.8 vCPU-hours."]}}